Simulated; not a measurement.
{"formula": "V3CrFe2", "space_group": "P4/mmm", "property": "relaxed structure and formation energy", "method": {"name": "r²SCAN", "program": "dft", "known_error": "On magnetic metals in our tests, it missed measured formation enthalpies by 0.08 eV per atom and volumes by 2% on average. Its competing phases and elements may have used any of our builds. Put on one zero, their energies agreed within 0.13 meV per atom in nine of ten, but about one magnetic run in fifty ended in another state."}, "notes": ["A learned potential took the relaxation's first steps, and DFT finished it. No distortion of lower symmetry was looked for, except any that an order of spins or orbitals brings, so the crystal may be unstable against one.", "The hull is built from a list of measured and predicted phases of these elements, in the same method. Most of those were relaxed by a learned potential and then loosely by DFT, which in a few left the potential's cell as it was.", "In our tests the cohesive energies of 22 transition metals missed by 0.4 eV per atom on average, and a compound carries its elements' errors in proportion.", "The states at the Fermi level are averaged over about 0.1 eV.", "A label such as V1 counts that element's sites, in the structure's order.", "The formation energy is relative to bcc V, antiferromagnetic bcc Cr and ferromagnetic bcc Fe.", "r²SCAN puts the magnetic metals Cr, Fe and Co too low in energy beside many of their compounds, so one that has been made can seem unstable, most of all where that element is among its competing phases. In our tests, the formation energies of CoSb, Co₂P, Zr₂Co, HfCo₂, FeGe, FeSi and Cr₃Si lay about 0.1 to 0.2 eV per atom above measured ones, but those of Pt's alloys with Cr or Fe (CrPt₃, FePt, FePt₃ and Fe₃Pt) lay about as far below.", "r²SCAN can give a metal moments that are too large, or that the real one lacks, and can choose the wrong order.", "r²SCAN's large moments on V made several metals' volumes over 5% too large in our tests."], "values": {"formation_energy_eV_per_atom": -0.072, "energy_above_hull_meV_per_atom": 11, "cohesive_energy_eV_per_atom": 4.54, "band_gap_eV": 0.0, "states_at_fermi_level_per_eV_per_atom": 0.62, "unenhanced_sommerfeld_coefficient_mJ_per_K2_per_mol_of_atoms": 1.46, "density_g_per_cm3": 6.84, "volume_Å3_per_atom": 12.8, "magnetic_order": "ferrimagnetic", "kind_of_order_is_decided_in_this_method": true, "net_moment_μB_per_formula_unit": 1.44, "dimensions_of_bonding": 3, "is_polar": false, "nearest_neighbours_Å": {"V–Fe": 2.54, "V–Cr": 2.56}, "neighbours": {"V1": "8 Fe at 2.56 Å and 6 V (2 at 2.94 and 4 at 2.95 Å)", "V2": "4 Fe at 2.54 Å, 4 Cr at 2.56 Å and 6 V (1 at 2.94 and 5 at 2.95 Å)", "Cr": "8 V at 2.56 Å, 2 Fe at 2.93 Å and 4 Cr at 2.95 Å", "Fe": "8 V (4 at 2.54 and 4 at 2.56 Å), 1 Cr at 2.93 Å and 5 Fe (4 at 2.95 and 1 at 2.98 Å)"}, "lowest_mixture_of_other_formulas": [{"formula": "V3Cr2Fe", "space_group": "P4/mmm", "share_of_atoms": 0.5, "formation_energy_eV_per_atom": -0.057, "structure_is_from": "Alexandria"}, {"formula": "VFe2", "space_group": "I4/mmm", "share_of_atoms": 0.3, "formation_energy_eV_per_atom": -0.127, "structure_is_by_analogy": true}, {"formula": "V3Fe", "space_group": "P4/mmm", "share_of_atoms": 0.2, "formation_energy_eV_per_atom": -0.085, "structure_is_by_analogy": true}], "energy_above_that_mixture_meV_per_atom": 11}, "structure": {"cell": {"a": 2.949, "c": 8.833}, "sites": [["V", "1a", 0, 0, 0], ["V", "2g", 0, 0, 0.3328], ["Cr", "1d", 0.5, 0.5, 0.5], ["Fe", "2h", 0.5, 0.5, 0.1684]], "relaxed_in": "r²SCAN", "before_relaxation": {"source": "a calculated one from the Alexandria database", "space_group": "P4/mmm", "cell": {"a": 2.89, "c": 8.599}, "sites": [["V", "1a", 0, 0, 0], ["V", "2g", 0, 0, 0.3357], ["Cr", "1d", 0.5, 0.5, 0.5], ["Fe", "2h", 0.5, 0.5, 0.1628]]}}, "notes_on_the_results": {"notes": ["Another structure of this formula, one from Alexandria in space group Cmmm, is level with the crystal, and has nearly the same volume."]}, "run_times": {"relaxation_and_ground_state": ["The learned potential PET-OMat, first guess at the structure, which DFT may not use (6 atoms): 7 s on 4 vCPUs (Intel Xeon).", "r²SCAN single point, 2 runs (6 atoms, spin-polarised): 10 s (128 k-points) and 49 s (486 k-points, light settings) on 4 vCPUs.", "r²SCAN relaxation, 2 runs (6 atoms, 486 k-points): 13 s (spin-polarised, 7 steps) and 13 s (6 steps) on 4 vCPUs.", "r²SCAN relaxation (12 atoms, 294 k-points, spin-polarised, 7 steps): 24 s on 16 vCPUs (AMD EPYC).", "r²SCAN single point, 33 runs: from 11 s (6 atoms, 588 k-points, light settings) to 58 s (12 atoms, 400 k-points, spin-polarised, light settings) on 4 vCPUs (Intel Xeon), summing to 18 min.", "r²SCAN single point, 13 runs (12 atoms, spin-polarised): from 7 s (294 k-points, light settings) to 25 s (576 k-points) on 16 vCPUs, summing to 2.8 min.", "r²SCAN single point with band energies (6 atoms, 1,152 k-points, bands at 256 k-points, spin-polarised): 8 s on 16 vCPUs (AMD EPYC).", "Together these used 2.2 vCPU-hours."]}}